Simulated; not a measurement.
{"formula": "YbBO3", "space_group": "R-3c", "property": "lattice thermal conductivity", "of": {"temperature_K": 300}, "method": {"name": "the phonons' Boltzmann equation with three-phonon, four-phonon and isotope scattering but none by spins, and wave-like tunnelling between branches, on forces from r²SCAN", "program": "The DFT code, phono3py 4.13 and FourPhonon 1.3, with our own scripts for the force constants", "known_error": "In our test of r²SCAN near 300 K on 44 crystals that are bonded in three dimensions, it lay typically 13% above single crystals' measured values and 50% above polycrystals', and one in ten was off by a factor of 2. None of those was a metal or a magnet, or held hydrogen."}, "notes": ["The conductivity is a mean over directions, for the perfect lattice as it is at 0 K, whether or not that survives to this temperature.", "The force constants were fitted to the forces in 50 randomly displaced supercells, with Born charges found by perturbation theory with PBEsol+U, on the crystal as relaxed in that, with a U of 5.4 eV on Yb.", "The strongest bonds set the cubic forces' share, which says little of a loosely held atom.", "The carriers' medians are weighted by the heat that each mode carries, and that of the free path needn't be the product of the other two. These medians follow whichever modes still carry the heat, so more scattering can raise them.", "Branches are counted from the lowest at each wavevector.", "The phonons' mesh has 1,089 wavevectors, and a listed mode's share of the heat is that of all its equivalent wavevectors together. The modes nearest Γ also stand for the longer waves that the mesh misses, so their shares, and those of the lowest frequencies, depend on the mesh.", "Tunnelling between branches is in the conductivity, and is left out of the shares of the heat and of the medians.", "The heat capacity and the diffusivity too are the vibrations' alone.", "Wavevectors q are in the reciprocal axes of the conventional cell.", "The values leave out spin–orbit coupling.", "The remaining notes are on the crystal's structure and ground state.", "The measured crystal that matches it was made under high pressure, and may be only metastable at normal pressure.", "A real form can lie above another if it is made at high pressure or temperature. DFT can also misrank two forms, as r²SCAN puts rutile above anatase, and hcp Co above bcc.", "r²SCAN binds trivalent Yb too weakly, by about 0.6 eV for each Yb atom beyond its usual error, and divalent YbCl₂ by 0.4, in our tests against measurement. It also puts Yb's filled 4f levels too high, which narrows the gap of a compound of divalent Yb or closes it.", "Beside the open 4f shell of trivalent Ce, Eu or Yb, the gap in r²SCAN usually opens at the 4f levels, and was 4 to 8 times too narrow in our tests on five oxides.", "r²SCAN can choose the wrong magnetic order, or give one to a crystal that really has none."], "caution": "Some of these results are doubtful; see the notes after them.", "structure": {"cell": {"a": 4.923, "c": 16.308}, "sites": [["Yb", "6b", 0, 0, 0], ["B", "6a", 0, 0, 0.25], ["O", "18e", 0.2798, 0, 0.25]], "relaxed_in": "r²SCAN", "starting_structure": "a calculated one from the Materials Project"}, "values": {"conductivity_W_per_m_K": 5.5, "conductivity_by_axis_W_per_m_K": {"a": 5.2, "b": 5.2, "c": 6.3}, "isotopically_pure_conductivity_W_per_m_K": 5.7, "conductivity_in_100_nm_grains_W_per_m_K": 3.9, "conductivity_by_axis_within_one_100_nm_grain_W_per_m_K": {"a": 3.9, "b": 3.9, "c": 4.0}, "frequency_below_which_heat_is_carried_in_100_nm_grains_cm-1": {"50%": 78, "90%": 177}, "percent_of_heat_by_the_lowest_three_branches_in_100_nm_grains": 62, "lattice_thermal_diffusivity_mm2_per_s": 2.3, "isochoric_heat_capacity_MJ_per_m3_K": 2.4, "heat_carriers": {"median_free_path_nm": 24, "median_speed_km_per_s": 2.7, "median_lifetime_ps": 8.0, "percent_of_heat_capacity_that_carries_half_the_heat": 1.3}, "frequency_below_which_heat_is_carried_cm-1": {"50%": 60, "90%": 155}, "percent_of_heat_by_frequency_cm-1": {"0 to 25": 8, "25 to 50": 30, "50 to 75": 22, "75 to 100": 13, "100 to 125": 10, "125 to 150": 6, "150 to 175": 4, "175 to 200": 1, "200 to 225": 2, "over 225": 5}, "percent_of_heat_by_branch": {"1": 22, "2": 23, "3": 27, "4": 7, "5": 7, "6": 3, "7 to 30": 11}, "modes_that_carry_the_most_heat": [{"branch": 3, "at": "q = (0, 0, 1/3)", "equivalent_wavevectors": 2, "frequency_cm-1": 34, "speed_km_per_s": 4.9, "lifetime_ps": 120, "percent_of_heat": 7.0}, {"branch": 3, "at": "q = (1/11, 0, 0)", "equivalent_wavevectors": 6, "frequency_cm-1": 44, "speed_km_per_s": 6.2, "lifetime_ps": 21, "percent_of_heat": 5.4}, {"branch": 2, "at": "q = (1/11, 0, 0)", "equivalent_wavevectors": 6, "frequency_cm-1": 22, "speed_km_per_s": 3.1, "lifetime_ps": 50, "percent_of_heat": 3.3}, {"branch": 1, "at": "q = (0, 1/11, 1/3)", "equivalent_wavevectors": 6, "frequency_cm-1": 27, "speed_km_per_s": 3.0, "lifetime_ps": 54, "percent_of_heat": 2.8}, {"branch": 3, "at": "q = (0, 1/11, 1/3)", "equivalent_wavevectors": 6, "frequency_cm-1": 53, "speed_km_per_s": 5.1, "lifetime_ps": 15, "percent_of_heat": 2.3}, {"branch": 2, "at": "q = (1/11, 0, 1/3)", "equivalent_wavevectors": 6, "frequency_cm-1": 26, "speed_km_per_s": 2.5, "lifetime_ps": 61, "percent_of_heat": 2.2}, {"branch": 3, "at": "q = (1/11, 0, 1/3)", "equivalent_wavevectors": 6, "frequency_cm-1": 60, "speed_km_per_s": 5.7, "lifetime_ps": 11, "percent_of_heat": 2.2}, {"branch": 1, "at": "q = (1/11, 0, 0)", "equivalent_wavevectors": 6, "frequency_cm-1": 19, "speed_km_per_s": 3.1, "lifetime_ps": 30, "percent_of_heat": 2.0}], "heat_capacity_weighted_anharmonic_linewidth_percent_of_frequency": 2.0, "cubic_forces_at_classical_thermal_displacements_percent_of_harmonic": 14, "four_phonon_percent_of_heat_carrying_phonons_scattering": 5, "tunnelling_percent_of_conductivity": 5}, "ground_state": {"method": "r²SCAN", "program": "dft", "energy_above_hull_meV_per_atom": 35, "magnetic_order": "antiferromagnetic", "kind_of_order_is_decided_in_this_method": false}, "notes_on_the_results": {"notes": ["The forces are those of the antiferromagnetic state that was calculated, at 0 K. Its spins then have less symmetry than the crystal, so the fit averages the force constants over their domains, and misses the harmonic forces by 1.8%. Heat that the spins carry is left out, and so is their scattering of phonons. That scattering would lower the lattice's part, above all where the spins are disordered. In our test at 300 K, MnF₂, MnO and MnTe, and NiO and Fe₂O₃ with a U, came out at 0.7 to 1.4 times their measured conductivities, but Cr₂O₃ at 3.4 times.", "The conductivity would be 5% higher without four-phonon scattering, and 1% higher in the relaxation-time approximation.", "Our own correction for the longest sound waves, which phono3py's mesh samples poorly, gives 13% of the conductivity.", "The grains' walls are taken to scatter every phonon. The conductivity in grains includes 0.24 W/(m K) of tunnelling, which was calculated again with the walls' scattering added to the modes' widths. The values by axis within one grain include tunnelling.", "Tunnelling isn't calculated again for the mean values without four-phonon scattering and with one isotope of each element, but is held at 0.25 W/(m K).", "By the fitted force constants, the lowest optical mode at Γ is 102 cm⁻¹, moving the atoms mostly perpendicular to c, with 70% of its kinetic energy on Yb and 29% on O; and the lowest mode of the waves that double the cell, at q = (0, 1/2, 1), is 44 cm⁻¹, moving the atoms mostly perpendicular to c, with 89% of its kinetic energy on Yb and 10% on O. A mode can be low because its atoms are heavy, so these shares needn't show which atom is held most loosely.", "The fitted force constants give no imaginary phonon.", "Its harmonic spectrum, by frozen waves, isn't settled, since shifts of the atoms by about 0.003 Å changed the energy or the moments by more than harmonic forces allow. So its stability isn't known, and the same may have spoilt the numbers here.", "The remaining notes are on the crystal's structure and ground state.", "The crystal lies 35 meV per atom above another structure of this formula, one built by analogy with a form of ErBO₃, in space group C2/c.", "The magnetic order is undecided, since the lowest states are too close to rank with confidence.", "The gap depends on the order: in r²SCAN and on the same k-points, another state, with a net moment of 1.0 μB per formula unit, has a gap that is 0.16 eV narrower.", "In its magnetic order, a distortion strains the crystal by up to 1.0% and shifts atoms by up to 0.02 Å, which is averaged out in the structure that is given."]}, "run_times": {"this_property": ["Drawing of randomly displaced supercells: 3 s on 4 vCPUs (Intel Xeon).", "r²SCAN single point, 54 runs (spin-polarised): from 34 s (60 atoms, 12 k-points) to 4.1 min (100 atoms, 9 k-points) on 16 vCPUs (Intel Xeon), summing to 1.9 h.", "PBEsol+U single point, 4 runs (20 atoms, spin-polarised): from 14 s (24 k-points, light settings) to 2.4 min (36 k-points) on 4 vCPUs (Intel Xeon), summing to 3.3 min.", "PBEsol+U single point (20 atoms, 160 k-points, spin-polarised): 17 s on 16 vCPUs (AMD EPYC).", "PBEsol+U search for the lowest filling of the orbitals, 2 runs (20 atoms, 12 k-points, spin-polarised, light settings): 12 s to 2.1 min each on 4 vCPUs (Intel Xeon).", "PBEsol+U relaxation (20 atoms, 36 k-points, spin-polarised, 5 steps): 67 s on 16 vCPUs (Intel Xeon).", "PBEsol+U single point with band energies, 2 runs (20 atoms, 160 k-points, spin-polarised): 47 s (bands at 98 k-points) and 53 s (bands at 31 k-points) on 16 vCPUs (Intel Xeon).", "PBEsol+U DFPT permittivity and Born charges with their ground state (20 atoms, 72 k-points, 288-point k-mesh for the field's response in a reduced basis, spin-polarised): 6.2 min on 16 vCPUs (Intel Xeon).", "phono3py and FourPhonon, phonon Boltzmann transport with three-phonon scattering and randomly sampled four-phonon processes, after a fit of force constants to given forces (10 atoms, 1,089 three-phonon q-points): 4.0 min on 16 vCPUs (AMD EPYC).", "Together these used 34 vCPU-hours."]}}